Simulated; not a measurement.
{"formula": "Nb2V5Mo5", "space_group": "C2/m", "property": "electric field gradients and quadrupole couplings", "method": {"name": "r²SCAN", "program": "dft", "known_error": "In our tests on 74 crystals, none a known magnet or with a U, 83 quadrupole couplings lay typically 10% from the measured ones, but small ones can be far off, and in four salts with nearly degenerate d orbitals Fe's Mössbauer splittings were mostly 1.6 to 3 times too large."}, "notes": ["The gradients are for atoms at rest. Vzz is the tensor's principal value of largest size. A coupling is the size of eQVzz/h, for the isotope's tabulated quadrupole moment Q (Stone, IAEA, INDC(NDS)-0833, 2021). A site's number counts its element's sites in the structure's order.", "The gradients are those of the magnetic state, whose order, uneven filling of the orbitals or slight distortion can give a site a gradient or an asymmetry that the structure's symmetry forbids. Where it makes a site's atoms differ, the largest is given. An NQR line leaves out the hyperfine field of that order, which would split it."], "caution": "Some of these results are doubtful; see the notes after them.", "values": {"sites": {"Nb": {"Vzz_1e21_V_per_m2": 1.75, "asymmetry": 0.83, "Vzz_axis": "along b", "isotope": "93Nb", "quadrupole_coupling_size_MHz": 13.6, "highest_NQR_line_MHz": 2.13}, "V1": {"Vzz_1e21_V_per_m2": -0.57, "asymmetry": 0.83, "isotope": "51V", "quadrupole_coupling_size_MHz": 0.716, "highest_NQR_line_MHz": 0.142}, "V2": {"Vzz_1e21_V_per_m2": 0.27, "asymmetry": 0.61, "isotope": "51V", "quadrupole_coupling_size_MHz": 0.341, "highest_NQR_line_MHz": 0.07}, "V3": {"Vzz_1e21_V_per_m2": 0.33, "asymmetry": 0.92, "isotope": "51V", "quadrupole_coupling_size_MHz": 0.415, "highest_NQR_line_MHz": 0.081}, "Mo1": {"Vzz_1e21_V_per_m2": 2.06, "asymmetry": 0.53, "isotope": "95Mo", "quadrupole_coupling_size_MHz": 1.1, "highest_NQR_line_MHz": 0.313}, "Mo2": {"Vzz_1e21_V_per_m2": -1.95, "asymmetry": 0.13, "isotope": "95Mo", "quadrupole_coupling_size_MHz": 1.04, "highest_NQR_line_MHz": 0.31}, "Mo3": {"Vzz_1e21_V_per_m2": -0.75, "asymmetry": 0.36, "isotope": "95Mo", "quadrupole_coupling_size_MHz": 0.398, "highest_NQR_line_MHz": 0.117}}}, "structure": {"cell": {"a": 13.206, "b": 4.337, "c": 7.667, "beta": 124.93}, "sites": [["Nb", "4i", 0.3344, 0, 0.6705], ["V", "2a", 0, 0, 0], ["V", "4i", 0.0766, 0, 0.4178], ["V", "4i", 0.1682, 0, 0.8392], ["Mo", "2d", 0, 0.5, 0.5], ["Mo", "4i", 0.2501, 0, 0.2474], ["Mo", "4i", 0.4163, 0, 0.0862]], "relaxed_in": "r²SCAN", "starting_structure": "a calculated one from the Alexandria database"}, "ground_state": {"method": "r²SCAN", "program": "dft", "energy_above_hull_meV_per_atom": 41, "magnetic_order": "ferromagnetic", "kind_of_order_is_decided_in_this_method": false}, "notes_on_the_results": {"notes": ["By Löwdin's projections, Nb's d orbitals hold 4.44 electrons, and dxy + dx²−y² − (dxz + dyz)/2 − dz² is −0.03, with z along the axis of Vzz. These counts move charge from anions to cations, so they compare only between sites with like neighbours, and to about 0.03 electron. A positive imbalance makes Vzz more positive, but uneven p orbitals, which aren't counted, often outweigh it.", "At V1, V2, V3, Mo1, Mo2 and Mo3, a coarser mesh of k-points may change the gradient by up to a quarter, or by 0.04 × 10²¹ V/m² where it is small.", "Where the asymmetry is near 1, Vzz's sign and axis say little.", "The remaining notes are on the crystal's structure and ground state.", "The magnetic order is undecided, since the lowest states are too close to rank with confidence. DFT often gives a metal weak moments that the real one lacks, so this one's may not be real."]}, "run_times": {"this_property": ["r²SCAN single point with electric field gradients, 2 runs (12 atoms, spin-polarised): 70 s (540 k-points) and 2.2 min (1,080 k-points) on 16 vCPUs (AMD EPYC).", "r²SCAN single point (12 atoms, 576 k-points, spin-polarised): 97 s on 16 vCPUs (AMD EPYC).", "Together these used 79 vCPU-minutes."]}}